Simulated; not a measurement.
{"formula": "CsNaCeBr6", "space_group": "P-31c", "property": "electric field gradients and quadrupole couplings", "method": {"name": "r²SCAN+rVV10", "program": "dft", "known_error": "In our tests on 74 crystals, 83 quadrupole couplings of various elements lay typically 10% from the measured ones, and within 25% four times in five, though small ones can be far off."}, "notes": ["The gradients are for atoms at rest. Vzz is the tensor's principal value of largest size. A coupling is the size of eQVzz/h, for the isotope's tabulated quadrupole moment Q (Stone, IAEA, INDC(NDS)-0833, 2021).", "Spin–orbit coupling is left out, which can move the gradients at and beside Ce. In our tests it moved some heavy elements' by next to nothing, and Bi's in Bi₂Se₃ by over half.", "The remaining notes are on the crystal's structure and ground state.", "r²SCAN leaves the 4f electron of trivalent Ce at the Fermi level, which can make an insulator a metal. A partly filled 4f shell has several states in r²SCAN, and a calculation can end in one that is up to 0.1 eV per atom above the lowest.", "The gap of a halide in r²SCAN+rVV10 is typically 25 to 35% too narrow, by our tests."], "caution": "The crystal's structure or ground state is in some doubt; see the notes after the results.", "structure": {"cell": {"a": 7.426, "c": 15.427}, "sites": [["Cs", "2b", 0, 0, 0], ["Na", "2c", "1/3", "2/3", 0.25], ["Ce", "2d", "2/3", "1/3", 0.25], ["Br", "12i", 0.014, 0.3808, 0.6439]], "relaxed_in": "r²SCAN+rVV10", "starting_structure": "a calculated one from the Alexandria database"}, "values": {"sites": {"Cs": {"Vzz_1e21_V_per_m2": -2.28, "asymmetry": 0.0, "isotope": "133Cs", "quadrupole_coupling_size_MHz": 0.189, "highest_NQR_line_MHz": 0.041}, "Na": {"Vzz_1e21_V_per_m2": 0.021, "asymmetry": 0.0, "isotope": "23Na", "quadrupole_coupling_size_MHz": 0.052, "highest_NQR_line_MHz": 0.026}, "Ce": {"Vzz_1e21_V_per_m2": -2.09, "asymmetry": 0.0}, "Br": {"Vzz_1e21_V_per_m2": 8.6, "asymmetry": 0.25, "Vzz_axis": "towards a neighbouring Ce", "isotope": "79Br", "quadrupole_coupling_size_MHz": 64.2, "highest_NQR_line_MHz": 32.4}}}, "ground_state": {"method": "r²SCAN+rVV10", "program": "dft", "energy_above_hull_meV_per_atom": 52, "magnetic_order": "none"}, "notes_on_the_results": {"notes": ["By Löwdin's projections, Br's p orbital along the axis of Vzz holds 1.70 electrons, and the two across it 1.84 each on average. These counts move charge from anions to cations, so they compare only between sites with like neighbours, and to about 0.03 electron. In our tests an imbalance of under 0.2 electron followed the gradient poorly.", "The remaining notes are on the crystal's structure and ground state.", "Its Ce comes out tetravalent, with no moment, which is doubtful in a compound without N, O, F or Cl: in our tests Ce was trivalent in all 30 such compounds that had a gap and a measured structure, though most of their formulas ask for that. So the real crystal, if it exists, may have moments on Ce, and then a narrower gap or none, whatever the method's usual error."]}, "run_times": {"this_property": ["r²SCAN+rVV10 single point with electric field gradients (18 atoms, 75 k-points): 32 s on 16 vCPUs (Intel Xeon).", "r²SCAN+rVV10 single point (18 atoms, 75 k-points): 26 s on 16 vCPUs (Intel Xeon).", "Together these used 15 vCPU-minutes."]}}